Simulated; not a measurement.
{"formula": "SrZnUO5", "space_group": "C2/c", "property": "refractive index and optical absorption", "method": {"name": "r²SCAN by independent particles, moved to HSE06's gap, without excitons, local fields, phonons or spin–orbit coupling", "program": "dft", "known_error": "In our tests on 54 crystals with direct gaps over 1.2 eV, it missed the refractive index measured below the gap by 3% on average, while Abbe numbers were about a quarter too high, and absorption near the edge was often only half the measured."}, "notes": ["The onsets share the error of HSE06's gap. In our three tests on gaps that end in an empty f level, HSE06 without spin–orbit coupling lay 0 to 1.1 eV above the measured optical gap.", "Coordinates of k are in the reciprocal axes of the conventional cell.", "The remaining notes are on the crystal's structure and ground state.", "Where empty 5f levels set the gap, that in r²SCAN can be far narrower than a hybrid functional's, and we haven't tested it against measurement.", "With spin–orbit coupling a gap in r²SCAN is usually too narrow, so it needn't be nearer the real one than the gap without."], "caution": "Some of these results are doubtful; see the notes after them.", "values": {"refractive_index_at_long_wavelengths": 1.95, "electronic_permittivity": 3.79, "refractive_index_at_589_nm": 2.0, "refractive_index_at_589_nm_by_polarisation": {"at 11° from c": 1.96, "along b": 2.0, "at 36° from a": 2.03}, "birefringence_at_long_wavelengths": 0.069, "birefringence_at_589_nm": 0.068, "abbe_number": 27, "onset_of_direct_absorption_at_1_per_μm_eV": 4.18, "onset_above_band_gap_eV": 0.48, "onset_of_direct_absorption_at_10_per_μm_eV": 4.71, "direct_absorption_at_589_nm_per_μm": 0, "efficiency_of_an_ideal_solar_cell_0.5_μm_thick_by_direct_absorption_percent": 0.0}, "structure": {"cell": {"a": 7.101, "b": 9.623, "c": 7.966, "beta": 114.67}, "sites": [["Sr", "4e", 0, 0.3319, 0.25], ["Zn", "4e", 0, 0.6888, 0.25], ["U", "4a", 0, 0, 0], ["O", "4e", 0, 0.0767, 0.25], ["O", "8f", 0.1, 0.2001, 0.6006], ["O", "8f", 0.1978, 0.4487, 0.9111]], "relaxed_in": "r²SCAN", "starting_structure": "a calculated one from the Alexandria database"}, "ground_state": {"method": "r²SCAN", "program": "dft", "energy_above_hull_meV_per_atom": 65, "magnetic_order": "none"}, "notes_on_the_results": {"notes": ["Every transition is moved up by 1.69 eV, which makes the least direct gap 3.71 eV, as in HSE06. That is also its band gap, to within 0.02 eV.", "The transition across r²SCAN's least direct gap, at the zone-boundary point k = (0, 1, 0), is forbidden or nearly so: its Kane energy 2|p|²/m is under 0.01 eV. No transition at that point up to 3.0 eV higher has a mean Kane energy of 1 eV.", "Direct absorption that is under 1 per μm, but can still matter in a thick piece, begins at the least direct gap of 3.71 eV.", "Some polarisation reaches 1 per μm at 4.05 eV, and at 4.55 eV all of them do, a spread of 0.50 eV. The first polarisation lies at 7° from c and the last nearly perpendicular to the bc plane, 87° apart. In between, the strongest absorption falls back to 1.2 per μm, at 4.26 eV.", "Up to 11 eV, the mean ε₂, smoothed by 0.1 eV, has peaks of 2.9 at 5.3 eV and 4.4 at 7.7 eV.", "With an empty 5f shell, the real absorption can begin far under HSE06's gap. UO₃'s begins about 1 eV under it (Wei et al., Chem. Sci. 16, 6744, 2025), and uranyl salts absorb from 2.5 eV (Skrodzki et al., Sci. Rep. 8, 11629, 2018), though our HSE06 gives UO₂F₂ a gap of 5.0 eV. If p, d or f levels of uranium form a band edge, spin–orbit coupling mixes them, which can brighten a weak or forbidden transition, though not one that parity forbids, and can shrink the spread between polarisations. r²SCAN misplaces the f levels of uranium, so the transitions from or to them are unreliable.", "Spin–orbit coupling, which is left out, narrows the least direct gap by 0.31 eV, and may move the onsets by as much."]}, "run_times": {"this_property": ["HSE06 single point with band energies (16 atoms, 45 k-points, bands at 7 k-points): 3.9 min on 16 vCPUs (Intel Xeon).", "r²SCAN single point with independent-particle optics (16 atoms, 84 k-points, 152 bands, k·p interpolation between the k-points): 2.3 min on 4 vCPUs (Intel Xeon).", "r²SCAN single point with independent-particle optics (16 atoms, 84 k-points, 1 k-point for the optics, 58 empty bands): 47 s on 4 vCPUs (Intel Xeon).", "Together these used 75 vCPU-minutes."]}}